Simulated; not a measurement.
{"formula": "LaSe2", "space_group": "Pma2", "property": "spin–orbit splittings at the band edges", "method": {"name": "r²SCAN with spin–orbit coupling", "program": "dft", "known_error": "In our tests on 11 semiconductors with no atom heavier than tellurium, r²SCAN's split-off energies were typically 5% under the measured ones (in Carrier and Wei, arXiv:cond-mat/0403409), while its gaps are usually too narrow, and its spin splittings have had only one test against measurement (Sakano et al., arXiv:1205.3005)."}, "notes": ["The bands, and so the gap, were made self-consistent with spin–orbit coupling, with no atom moved.", "Coordinates of k are in the reciprocal axes of the conventional cell."], "caution": "The crystal's structure or ground state is in some doubt; see the notes after the results.", "values": {"r²SCAN_gap_without_the_coupling_eV": 0.39, "r²SCAN_gap_with_the_coupling_eV": 0.37, "valence_top_at": "near k = (0.48, 0.5, 0.38)", "conduction_bottom_at": "Γ", "valence_spin_splitting_meV": 20, "conduction_spin_splitting_meV": 0, "conduction_spin_splitting_coefficient_α_eV_Å": "under 0.05"}, "measured": ["Measured on LaSe2 (P21/c): band gap 1.06 eV (film, optical transmission)."], "structure": {"cell": {"a": 8.485, "b": 4.248, "c": 8.61}, "sites": [["La", "2a", 0, 0, 0], ["La", "2c", 0.25, 0.4644, 0.4474], ["Se", "2a", 0, 0, 0.3587], ["Se", "2b", 0, 0.5, 0.7277], ["Se", "2c", 0.25, 0.4906, 0.0904], ["Se", "2c", 0.25, 0.8942, 0.7247]], "relaxed_in": "r²SCAN+rVV10", "starting_structure": "a guess, made by putting other elements into another crystal's structure, and relaxing or resizing it with learned potentials"}, "ground_state": {"method": "r²SCAN+rVV10", "program": "dft", "energy_above_hull_meV_per_atom": 7, "magnetic_order": "none"}, "notes_on_the_results": {"notes": ["Without the coupling, neither edge is a threefold level that lies clear of the other bands, so no split-off energy is given.", "Spins at the valence edge: the band's two branches lie 20 meV apart. The edge lies 0.093 Å⁻¹ from the zone-boundary point k = (0.5, 0.5, 0.5), where time reversal makes them meet, and 4.7 meV higher than the band there. At that point another level lies only 20 meV away, so no one linear coefficient describes it. In the directions that were tried, a step of 0.004 Å⁻¹ parts the two levels nearest the gap as an α of up to 0.90 eV Å would, which doesn't count.", "Spins at the conduction edge: the band's two branches lie within 1 meV of each other. Near Γ they have no splitting that is linear in k, or one with a coefficient under 0.05 eV Å. The fit gives about 0.006, which is too small to be resolved here.", "The remaining notes are on the crystal's structure and ground state.", "The crystal lies 7 meV per atom above another structure of this formula, one from the Materials Project in space group P2_1/c.", "In r²SCAN+rVV10, a gap as narrow as this crystal's is often half the real one, or less."]}, "run_times": {"this_property": ["r²SCAN single point, 2 runs (12 atoms): 11 s (32 k-points) and 23 s (108 k-points) on 4 vCPUs (Intel Xeon).", "r²SCAN single point with band energies (12 atoms, 72 k-points, bands at 112 k-points): 20 s on 16 vCPUs (AMD EPYC).", "r²SCAN single point with band energies, 5 runs (12 atoms, 72 k-points): from 21 s (bands at 23 k-points) to 32 s (bands at 30 k-points) on 4 vCPUs (Intel Xeon), summing to 2.4 min.", "r²SCAN+SOC single point with band energies (12 atoms, 60 k-points, with a search for the band edges over many further k-points): 80 s on 16 vCPUs (AMD EPYC).", "Together these used 39 vCPU-minutes."]}}